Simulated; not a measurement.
{"film": "amorphous In–Ga–Zn oxide (In:Ga:Zn = 4:1:1)", "defect": "two H in an oxygen vacancy", "method": "Plane-wave PAW DFT in VASP 6.6.1, with the potentials In_d, Ga_d_GW, Zn, O and H, at 450 eV, in a periodic amorphous cell of about 72 metal atoms, made self-consistent at the one k-point (¼, ¼, ¼). Each run begins with a rough one in PBEsol, which in a charged cell gives a BRMIX warning, as it starts from neutral atoms. Every run is a single point at a structure that r²SCAN relaxed in our DFT code, in a cell that a learned potential had quenched. A defect's structure is a minimum from a search about one site. It needn't be the lowest there, nor its charge the stable one. The cell has one defect for about 100 O, and a uniform background cancels any charge. Its O are matched to the perfect film's by the least movement, which also names any vacant site, and a distance from the defect is from the nearest of that site and its H. r²SCAN and LAK are meta-GGAs, and HSE06 is a screened hybrid. A quadrupole coupling, as NMR sees it, is C_Q = eQV_zz/h, where V_zz is the largest principal value in size of the electric field gradient at the nucleus, with the atoms at rest and no spin. η is that tensor's asymmetry, from 0 to 1, and near 1 the sign of C_Q means little. Q is 2.85783 for ²H, −25.58 for ¹⁷O, 772 for ¹¹⁵In, 107 for ⁷¹Ga and 122 for ⁶⁷Zn, in mb (Pyykkö, Mol. Phys. 116, 1328, 2018), the last good to 8%. The cores are frozen, so their polarisation is left out. The atoms described are any H, any hydroxyl's O, the nearest metal to any H on metal and, where electrons are trapped, the nearby metal or pair of metals whose spheres gain most s electrons in r²SCAN. Beside an H, those must also match the metals that hold the electrons in our DFT code. If that leaves no O or no metal, the most changed one is added, which is that within 4 Å whose 1s level the defect moves most, up or down. In, Ga and Zn count as bonded to O within 2.65, 2.35 and 2.5 Å, and to H within 2.45, 2.2 and 2.25, and H to O within 1.3.", "film's_making": "The film is modelled by 7 cubic, periodic and stoichiometric cells of 174 atoms, with no surface and no hydrogen of their own. A learned potential cooled each from a melt, at 10 K/ps from 1,900 to 700 K, at no pressure. 1 more of this film's cells was dropped for beginning to crystallise. r²SCAN relaxed the cells to zero pressure, though a cube keeps a shear stress of about 1 GPa, and aged them: it put a vacancy (neutral, and +2) or a proton at each O, or a hydride beside each metal atom, relaxed, undid that and relaxed again, and kept any form that was over 0.04 eV lower with no O–O or metal–metal bond. A wider search can still find lower ones. A sputtered or ALD film isn't made so, and its structure may differ.", "known_errors": "Against PySCF's r²SCAN with all electrons in 11 small molecules, the gradients at In, Ga and Zn were on average 10 to 12% too small with the usual potentials, and 2 to 4% with semicore ones, which free the next s and p shells. With either they were about 4% too small at O, and 3% too large at H. In four cells of amorphous InGaZnO₄, semicore potentials raised In's by 10%, Ga's by 9% and Zn's by 4%. No value here is corrected for that. In five defects' cells with the usual potentials, a cutoff of 600 eV or four k-points moved an element's in r²SCAN by under 1% on average. No larger cell was tried, and no second code has repeated a film.", "lab_check": "Against seven measured couplings of Zn, Ga and O in crystalline oxides and hydroxides, r²SCAN's median miss was 20%, which misses our bar of 15%, LAK's 20% and HSE06's 18%. r²SCAN's were 20 to 26% too small at three Ga, 43% at the one Zn, and up to 17% too large at three O. With semicore potentials, which we tried afterwards, its median miss was 18%. We found none at In or H, or in a film.", "series": "Quadrupole couplings: pairs of H in oxygen vacancies in amorphous In–Ga–Zn oxide (In:Ga:Zn = 4:1:1)", "cell": {"name": "cell 4, site 133", "atoms_with_no_defect": "In48 Ga12 Zn12 O102", "side_Å": 13.05, "film's_density_g/cm³": 6.37}, "charge": "0", "hydrogen_is": "two H on metals", "metals_about_the_vacant_site_in_the_perfect_film": "In3Zn", "atoms_within_4_Å_of_the_defect_or_described_below,_by_their_numbers_in_this_cell,_xyz_in_Å": "the vacant site: -2.47 -0.27 0.23; H 173: 0.00 0.00 0.00; H 174: -2.58 -0.45 0.29; In 9: -1.03 1.04 1.09; In 33: -3.96 -0.14 1.64; In 16: -2.05 -2.00 -0.85; In 44: 1.05 -1.35 1.23; O 153: 2.64 -0.14 0.37; O 100: -1.81 2.22 -0.50; O 91: -1.11 -0.79 -2.31; O 112: 0.06 -0.20 2.71; O 170: -0.73 -2.53 0.78; O 155: -2.38 1.10 2.70; Zn 66: 2.35 0.99 -1.32; O 79: -3.77 -1.60 -2.07; O 147: -2.90 -1.66 2.90; O 137: 1.04 2.37 -1.29; O 93: -5.47 -1.07 0.43; In 2: -1.28 1.41 -2.30; O 154: -3.50 -3.36 0.18; O 74: -4.54 1.79 1.24; O 165: 0.20 2.56 1.88; O 78: 2.39 -0.71 -2.26; O 113: 1.84 -2.82 -0.21; In 43: -2.10 -3.50 2.11; In 46: 0.72 -0.75 -3.44; In 45: -5.23 -2.62 -0.86; Ga 59: 3.38 -1.70 -0.95; O 162: -3.18 1.62 -3.13; O 85: 0.29 1.39 -3.66; In 25: 1.60 3.64 0.29", "about_this_form": ["The film doesn't go back once this defect is undone, so its changes include a lasting rearrangement."], "nuclei": [{"nucleus": "²H of atom 173", "is": "an H on metal", "neighbours_(and_how_many_O_each_metal_has)": "In at 1.82 Å (4 O), In at 2.10 Å (5 O); nearest O at 2.67 and 2.69 Å", "C_Q_MHz": {"r²SCAN": 0.04, "LAK": 0.041, "HSE06": 0.041}, "η": {"r²SCAN": 0.59, "LAK": 0.6, "HSE06": 0.59}}, {"nucleus": "²H of atom 174", "is": "an H on metal", "neighbours_(and_how_many_O_each_metal_has)": "In at 1.95 Å (5 O), In at 2.00 Å (5 O), In at 2.29 Å (4 O); nearest O at 2.83 and 2.87 Å", "C_Q_MHz": {"r²SCAN": 0.041, "LAK": 0.042, "HSE06": 0.042}, "η": {"r²SCAN": 0.66, "LAK": 0.68, "HSE06": 0.66}}, {"nucleus": "¹⁷O of atom 78", "is": "the most changed O within 4 Å", "neighbours_(and_how_many_O_each_metal_has)": "Ga at 1.92 Å (6 O), Zn at 1.95 Å (4 O), In at 2.04 Å (6 O)", "from_the_defect_Å": 3.36, "in_the_perfect_film": "Zn at 1.99 Å (4 O), Ga at 2.10 Å (6 O), In at 2.16 Å (6 O), In at 2.23 Å (5 O)", "moved_from_there_Å": 0.28, "in_the_perfect_film_in_r²SCAN": {"C_Q_MHz": 2.88, "η": 0.31}, "C_Q_MHz": {"r²SCAN": 4.38, "LAK": 4.0, "HSE06": 4.59}, "η": {"r²SCAN": 0.93, "LAK": 0.95, "HSE06": 0.96}}, {"nucleus": "¹¹⁵In of atom 9", "is": "the nearest metal to an H on metal", "neighbours": "O at 2.10, 2.11, 2.13 and 2.31 Å; H at 1.82 and 2.29 Å; nearest metal In at 3.17 Å", "from_the_defect_Å": 1.82, "in_the_perfect_film": "O at 2.09, 2.10, 2.12, 2.13 and 2.20 Å; nearest metal In at 3.16 Å", "moved_from_there_Å": 0.16, "in_the_perfect_film_in_r²SCAN": {"C_Q_MHz": 310, "η": 0.4}, "C_Q_MHz": {"r²SCAN": -233, "LAK": -233, "HSE06": -243}, "η": {"r²SCAN": 0.44, "LAK": 0.45, "HSE06": 0.45}}, {"nucleus": "¹¹⁵In of atom 33", "is": "the nearest metal to an H on metal", "neighbours": "O at 2.06, 2.14, 2.14, 2.25 and 2.27 Å; H at 1.95 Å; nearest metal In at 3.20 Å", "from_the_defect_Å": 1.95, "in_the_perfect_film": "O at 2.06, 2.12, 2.14, 2.14, 2.21 and 2.33 Å; nearest metal In at 3.16 Å", "moved_from_there_Å": 0.09, "in_the_perfect_film_in_r²SCAN": {"C_Q_MHz": 108, "η": 0.31}, "C_Q_MHz": {"r²SCAN": 75, "LAK": 75, "HSE06": 78}, "η": {"r²SCAN": 0.71, "LAK": 0.73, "HSE06": 0.76}}], "other_atoms_within_4_Å": {"columns": "the atom (and its neighbours), its distance from the defect in Å, C_Q in MHz in the perfect film in r²SCAN, the same here in r²SCAN, LAK and HSE06, and η here in r²SCAN", "rows": ["In 16 (5 O and 1 H, was 6 O) 2.00 -143 -116 -116 -124 0.62", "In 44 (5 O and 1 H, was 5 O) 2.10 -202 -119 -117 -127 0.33", "O 153 (InGa2Zn) 2.67 3.13 2.96 2.80 3.09 0.38", "O 100 (In3, was In3Zn) 2.68 4.12 5.65 5.25 5.89 0.12", "O 91 (In3Zn) 2.69 4.49 2.19 2.01 2.40 0.84", "O 112 (In4) 2.71 -2.91 2.47 2.25 2.64 0.93", "O 170 (In4) 2.74 1.34 1.37 1.32 1.41 0.60", "O 155 (In4) 2.82 2.11 -1.97 -1.89 -2.03 0.90", "Zn 66 (4 O) 2.87 -22.5 -23.8 -24.1 -25.0 0.45", "O 79 (In3Zn) 2.88 4.50 4.80 4.40 5.09 0.74", "O 147 (In4) 2.89 2.16 1.82 1.76 1.86 0.52", "O 137 (InZn2, was In2Zn) 2.90 4.13 2.50 2.37 2.59 0.30", "O 93 (In3) 2.96 4.23 4.36 3.98 4.66 0.42", "In 2 (4 O, was 6 O) 2.98 -329 -297 -295 -314 0.93", "O 154 (In4) 3.05 -1.43 -1.43 -1.36 -1.48 0.39", "O 74 (In3) 3.09 2.15 2.66 2.38 2.87 0.70", "O 165 (In3Ga) 3.18 -1.73 -1.82 -1.83 -1.83 0.42", "O 113 (In3Ga) 3.38 -1.68 -1.89 -1.81 -1.97 0.53", "In 43 (6 O) 3.58 -100 127 126 131 0.70", "In 46 (6 O) 3.60 -99 75 74 82 0.30", "In 45 (5 O) 3.62 182 180 178 189 0.71", "Ga 59 (6 O) 3.90 11.0 -22.4 -22.7 -23.3 0.66", "O 162 (In3, was In3Zn) 3.92 -2.91 4.78 4.35 5.12 0.61", "O 85 (In2GaZn) 3.93 2.22 2.25 2.11 2.42 0.84", "In 25 (6 O) 3.99 188 -186 -184 -195 0.74"]}, "run_times": ["r²SCAN ground state, with core levels and field gradients, in VASP, 2 runs (174 to 175 atoms): 749 to 761 s each on 16 vCPUs (AMD EPYC).", "LAK ground state, with core levels and field gradients, in VASP (175 atoms): 958 s on 16 vCPUs (AMD EPYC).", "HSE06 ground state, with core levels and field gradients, in VASP (175 atoms): 3,187 s on 16 vCPUs (Intel Xeon)."]}